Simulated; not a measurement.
{"subject": "A step of wet etching: the Ti–N bond of Ti(OH)₃–NHTi(OH)₃, attacked in water by H₂O₂, keeping its O–O bond, with 3 further water molecules", "context": "The cluster is a free molecule that stands for one site of the oxidised surface of a nitride of Ti, with no lattice to hold it. A metal starts with at most four neighbours here, fewer than it has in many solids, and so may react far more easily than its film. Its levels include its uptake of water, which is taken to be fast, so they aren't like for like with a nonmetal's. It can take up only the case's own few waters, which it shares with any second metal, so it may still have too few. The etchant is met in peroxide baths. Clusters and etchants are crossed systematically, so this needn't be a workable etch, and one step's rate isn't a film's etch rate.", "cluster_smiles": "[OH][Ti]([OH])([OH])[NH:2][Ti:1]([OH])([OH])[OH]", "etchant_smiles": "[OH:3]O", "numbered_atoms": "1 is the centre, 2 leaves it, and 3 or an atom like it attacks. Protons on N, O, S and halogens are free to move, so the names are of the starting forms.", "total_charge": 0, "method": {"search": "A learned potential (OrbMol-v2), with a correction for the solvent that we fitted to DFT, searched at random for the complexes, intermediates and saddles, with protons passing directly or by way of the other molecules. It kept only paths on which the named etchant breaks the named bond, though a water may bind the centre too, and which leave the cluster's other bonds whole. So an attack by another of the molecules, on another bond or on a capping group may be faster. It also left out structures with a further bridge to a metal, which can be much lower. Most of that search ran on a quicker network that we taught to copy the potential, which then refined the lowest. A second search tried more of the waters on each metal, and other ways of sharing them and their protons, at the minima and saddles of the likelier paths, and a third did so again at those that then seemed to decide the barrier. DFT converged those that seemed clearly lower, and ωB97M-V chose among them. B3LYP-D4 binds each of a metal's ligands about 10 kJ/mol more weakly than ωB97M-V. That, and its liking for H₃O⁺, were then allowed for in choosing those forms, the paths and the side wells. All structures are closed shells, so no path by way of radicals, or of the solid's own electrons and holes, was searched.", "structures_and_vibrations": "B3LYP-D4 in PySCF, in a C-PCM continuum of water with SMD's radii (but at least 2 Å for metals), then converged the lowest candidates, followed each saddle downhill to both its ends by relaxations in short steps, and gave the vibrations, by differences of its forces. Its basis is def2-SVP on H to F, and def2-TZVP on heavier atoms without the main groups' f functions, with diffuse functions on N, chalcogens and halogens. Every structure, vibration and energy here is from DFT or beyond. ", "energies": "Final energies are single points by PySCF, in the def2-TZVPD basis with density fitting, in SMD's continuum of water at 25 °C, with SMD18's radii for Br and I and at least 2 Å for each metal. Elements past Kr have def2's scalar-relativistic core potentials, and there is no other relativity, no spin–orbit coupling and no counterpoise correction. The second continuum is C-PCM, with 1.2 times the van der Waals radii (1.32 Å for H, and at least 2.4 Å for metals) and no surface tensions. The values in a vacuum are on the same structures. There most ions with two or more negative charges don't bind their last electrons, which only the basis holds in. CCSD(T) is a composite estimate of its basis limit in a vacuum, with ωB97M-V's solvation energy added: Hartree–Fock in quadruple zeta, MP2's correlation extrapolated from triple and quadruple zeta (both by PySCF), and Psi4's DLPNO-CCSD(T) less its local MP2 in triple zeta, with its normal cut-offs, but for a tight one on pairs and looser ones on triples. The bases are jun-cc-pV(n+d)Z for H, B to F and Al to Cl, cc-pwCVnZ for the d block, and aug-cc-pwCVnZ less its highest diffuse shell for the heavier p block, with core potentials from Cu on. The d block's outer cores and the heavier p block's d shells are correlated, and other cores are frozen. On 14 small reactions of ours, the local approximation was 0.014 eV (0.6% of their mean size) from canonical CCSD(T) on average, and at most 0.04 eV (3%), and bound every complex a little too weakly. ωB97M-V was repeated in def2-QZVPPD, as a check of the basis. Psi4 repeated ωB97M-V as a second code, with PCMSolver's IEF-PCM on the same spheres, in the median of five tilings. It began from PySCF's orbitals in a small basis, and took from PySCF SMD's surface tensions and any core potentials' integrals.", "charges_and_bond_orders": "Charges, Wiberg's bond orders (both in intrinsic atomic orbitals) and frontier levels are ωB97M-V's in SMD. Atoms are numbered by their lines in that point's own structure, and angles are in degrees.", "free_energies": "A free energy adds to each method's energy the zero-point and thermal terms of a rigid rotor and harmonic oscillator, with Grimme's free-rotor entropy for soft modes, at 1 mol/L. Each state is the lowest arrangement that was found for it, with no symmetry number or entropy of conformers, so values are for one bond. Changes of conformer and of hydrogen bonds, the moves of protons away from an intermediate's centre or within the reactants' and products' complexes, and a metal's uptake of water are all taken to be fast.", "barriers_and_rates": "The barrier is the largest rise in free energy along the path, from the separate reactants, their complex, or any intermediate that is reached before that rise's top. B3LYP-D4, with estimated thermal terms, judges which minima off the path are so reached. But where such a minimum seemed deep enough to raise the barrier, and its way in lay within about 30 kJ/mol of that top, ωB97M-V at 25 °C settles it for all methods. Every method's barrier is along the path that is lowest by ωB97M-V, which needn't be its own lowest. Rates are Eyring's, with no tunnelling or recrossing. The continuum is that of pure water at 25 °C at every temperature, which is a rough stand-in for a hot or concentrated bath, and its own entropy is counted in the energy. Bringing molecules together costs a gas's entropy here, so a barrier from the separate reactants probably grows too fast with temperature, by roughly 15 kJ/mol in 100 K, and these rates give no reliable activation energy."}, "known_errors": "These calculations missed their check against measurements, in every method. On 31 measured rates of molecules in water, ωB97M-V's barriers are 13 kJ/mol (17%) off on average, which is over a hundredfold in rate. It orders 49 of 53 clearly different pairs of molecules' rates rightly, but its differences are about as far off as the measured ones are large. Against 19 etch rates of Si, Ge and their compounds, each taken as one site's barrier, it's 27 kJ/mol (30%) off, and orders only 16 of 21 clear pairs rightly, so it doesn't predict selectivities. Its 22 activation energies are 30 kJ/mol (51%) too low on average. No molecule tested an oxidation, fluoride's attack on Si, or any bond of Si or Ge but Si–O, and nothing tested HfO₂, ZrO₂, a low-k film or any III–V compound but AlN. For metals, ωB97M-V's barriers are 15 kJ/mol (29%) too low on average for eight exchanges on dissolved Al and Ga. Against nine etch rates of metals' oxides they are 44 (54%) too low, and order only 8 of 14 clear pairs rightly. In our own tests, three new searches in place of the one, with an earlier and less thorough way of following them up, moved 102 barriers by 4 kJ/mol (6%) on average, 13 of them by over 10, and by at most 26. Converging and vibrating the structures again in a triple-zeta basis on every atom moved 21 smaller cases' barriers by 1.2 kJ/mol (1.4%) on average, and by at most 4. The forces leave out the grid's response. Adding it, on a finer grid, moved 34 structures' free energies by 0.3 kJ/mol on average (0.4% of a typical barrier), and by at most 3.", "separate_reactants": {"about": "The zero of every level is the cluster alone at 1 mol/L, and the etchant together with its waters at 1 mol/L, each in the continuum. The cluster's form has NH₂(Ti)(Ti) and O(Ti) in place of the named form's NH(Ti)(Ti) and OH(Ti), since none was found that is clearly lower by ωB97M-V. Its metal has taken up no more water there, so the other levels include any that it then binds.", "cluster": {"centre": "Ti6", "centre's_charge": 1.41, "centre's_neighbours": [{"atoms": "Ti6–N5", "group": "NH₂(Ti), which leaves", "length_ang": 2.113, "bond_order": 0.47, "charge": -0.95, "hydrogen_bonds_accepted": 0}, {"atoms": "Ti6–O7", "group": "OH", "length_ang": 1.856, "bond_order": 0.87, "charge": -0.85, "hydrogen_bonds_accepted": 0, "angle_from_the_leaving_atom": 108}, {"atoms": "Ti6–O8", "group": "O", "length_ang": 1.656, "bond_order": 1.83, "charge": -0.77, "hydrogen_bonds_accepted": 0, "angle_from_the_leaving_atom": 107}, {"atoms": "Ti6–O9", "group": "OH", "length_ang": 1.886, "bond_order": 0.77, "charge": -0.84, "hydrogen_bonds_accepted": 1, "angle_from_the_leaving_atom": 105}], "highest_filled_eV": -11.114, "lowest_empty_eV": 0.473}, "etchant_with_its_waters": {"molecules": "H₂O₂ + 3 H₂O", "highest_filled_eV": -10.452}}, "mechanism": "binding first: the metal takes a new group, beside its waters or in place of one, and the bond breaks afterwards", "lowest_path_found": [{"point": "the reactants' complex", "molecules": "Ti₂H₁₃NO₉ + H₂O₂", "free_energy_at_25_C_kJ_per_mol": {"ωB97M-V": -19.5, "PBE0-D3(BJ)": -6.0, "r²SCAN-D4": -21.6, "LC-ωPBE-D3(BJ)": -15.7, "ωB97M-V in C-PCM": -23.0}, "energy_without_thermal_terms_by_ωB97M-V_kJ_per_mol": -111.8, "centre": "Ti6", "centre's_charge": 1.4, "centre's_neighbours": [{"atoms": "Ti6–N5", "group": "NH₂(Ti), which leaves", "length_ang": 2.132, "bond_order": 0.47, "charge": -0.95, "hydrogen_bonds_accepted": 0}, {"atoms": "Ti6–O7", "group": "OH₂", "length_ang": 2.201, "bond_order": 0.29, "charge": -0.72, "hydrogen_bonds_accepted": 0, "angle_from_the_leaving_atom": 82}, {"atoms": "Ti6–O8", "group": "O", "length_ang": 1.655, "bond_order": 1.88, "charge": -0.73, "hydrogen_bonds_accepted": 0, "angle_from_the_leaving_atom": 111}, {"atoms": "Ti6–O9", "group": "OH", "length_ang": 1.936, "bond_order": 0.66, "charge": -0.85, "hydrogen_bonds_accepted": 1, "angle_from_the_leaving_atom": 134}, {"atoms": "Ti6–O14", "group": "OH", "length_ang": 1.95, "bond_order": 0.63, "charge": -0.84, "hydrogen_bonds_accepted": 2, "angle_from_the_leaving_atom": 86}]}, {"point": "saddle 1", "what": "Between the two ends of its descents, Ti6–O10 forms.", "unstable_mode_per_cm": "79i", "that_mode_mostly_changes": ["Ti6–O10"], "free_energy_at_25_C_kJ_per_mol": {"ωB97M-V": -18.9, "PBE0-D3(BJ)": -9.0, "r²SCAN-D4": -23.5, "LC-ωPBE-D3(BJ)": -17.4, "ωB97M-V in C-PCM": -26.1}, "energy_without_thermal_terms_by_ωB97M-V_kJ_per_mol": -97.9, "centre": "Ti6", "centre's_charge": 1.4, "centre's_neighbours": [{"atoms": "Ti6–N5", "group": "NH₂(Ti), which leaves", "length_ang": 2.098, "bond_order": 0.53, "charge": -0.95, "hydrogen_bonds_accepted": 0}, {"atoms": "Ti6–O7", "group": "OH₂", "length_ang": 2.09, "bond_order": 0.35, "charge": -0.73, "hydrogen_bonds_accepted": 0, "angle_from_the_leaving_atom": 84}, {"atoms": "Ti6–O8", "group": "O", "length_ang": 1.641, "bond_order": 1.95, "charge": -0.67, "hydrogen_bonds_accepted": 0, "angle_from_the_leaving_atom": 103}, {"atoms": "Ti6–O9", "group": "OH", "length_ang": 1.913, "bond_order": 0.7, "charge": -0.8, "hydrogen_bonds_accepted": 2, "angle_from_the_leaving_atom": 92}, {"atoms": "Ti6–O10", "group": "OH(O)", "length_ang": 2.901, "bond_order": 0.06, "charge": -0.45, "hydrogen_bonds_accepted": 0, "angle_from_the_leaving_atom": 97}, {"atoms": "Ti6–O12", "group": "OH₂", "length_ang": 2.166, "bond_order": 0.3, "charge": -0.7, "hydrogen_bonds_accepted": 0, "angle_from_the_leaving_atom": 157}]}, {"point": "intermediate 1", "what": "an intermediate with the bond whole, and a new group other than water on the metal", "molecules": "Ti₂H₁₃NO₁₀ + H₂O", "free_energy_at_25_C_kJ_per_mol": {"ωB97M-V": -26.5, "PBE0-D3(BJ)": -15.5, "r²SCAN-D4": -37.0, "LC-ωPBE-D3(BJ)": -20.2, "ωB97M-V in C-PCM": -38.4}, "energy_without_thermal_terms_by_ωB97M-V_kJ_per_mol": -99.4, "centre": "Ti6", "centre's_charge": 1.47, "centre's_neighbours": [{"atoms": "Ti6–N5", "group": "NH₂(Ti), which leaves", "length_ang": 2.062, "bond_order": 0.61, "charge": -0.92, "hydrogen_bonds_accepted": 0}, {"atoms": "Ti6–O7", "group": "OH", "length_ang": 1.903, "bond_order": 0.75, "charge": -0.81, "hydrogen_bonds_accepted": 1, "angle_from_the_leaving_atom": 91}, {"atoms": "Ti6–O8", "group": "OH", "length_ang": 1.823, "bond_order": 1.02, "charge": -0.76, "hydrogen_bonds_accepted": 0, "angle_from_the_leaving_atom": 97}, {"atoms": "Ti6–O9", "group": "OH", "length_ang": 1.836, "bond_order": 0.99, "charge": -0.78, "hydrogen_bonds_accepted": 0, "angle_from_the_leaving_atom": 97}, {"atoms": "Ti6–O11", "group": "OH(O)", "length_ang": 2.253, "bond_order": 0.24, "charge": -0.4, "hydrogen_bonds_accepted": 0, "angle_from_the_leaving_atom": 89}, {"atoms": "Ti6–O12", "group": "OH₂", "length_ang": 2.254, "bond_order": 0.24, "charge": -0.71, "hydrogen_bonds_accepted": 0, "angle_from_the_leaving_atom": 171}]}, {"point": "saddle 2", "what": "Between the two ends of its descents, H22 moves from O10 to O1.", "unstable_mode_per_cm": "327i", "that_mode_mostly_changes": ["O1–H22", "O10–H22"], "free_energy_at_25_C_kJ_per_mol": {"ωB97M-V": -17.4, "PBE0-D3(BJ)": -7.3, "r²SCAN-D4": -27.3, "LC-ωPBE-D3(BJ)": -12.9, "ωB97M-V in C-PCM": -27.0}, "energy_without_thermal_terms_by_ωB97M-V_kJ_per_mol": -85.2, "centre": "Ti6", "centre's_charge": 1.47, "centre's_neighbours": [{"atoms": "Ti6–N5", "group": "NH₂(Ti), which leaves", "length_ang": 2.172, "bond_order": 0.46, "charge": -0.95, "hydrogen_bonds_accepted": 0}, {"atoms": "Ti6–O7", "group": "OH", "length_ang": 1.841, "bond_order": 0.97, "charge": -0.79, "hydrogen_bonds_accepted": 0, "angle_from_the_leaving_atom": 91}, {"atoms": "Ti6–O9", "group": "OH", "length_ang": 1.848, "bond_order": 0.93, "charge": -0.8, "hydrogen_bonds_accepted": 0, "angle_from_the_leaving_atom": 95}, {"atoms": "Ti6–O10", "group": "OH(O)", "length_ang": 2.218, "bond_order": 0.28, "charge": -0.43, "hydrogen_bonds_accepted": 0, "angle_from_the_leaving_atom": 78}, {"atoms": "Ti6–O13", "group": "OH", "length_ang": 1.854, "bond_order": 0.94, "charge": -0.8, "hydrogen_bonds_accepted": 0, "angle_from_the_leaving_atom": 157}, {"atoms": "Ti6–O14", "group": "OH₂", "length_ang": 2.197, "bond_order": 0.28, "charge": -0.73, "hydrogen_bonds_accepted": 0, "angle_from_the_leaving_atom": 83}], "other_changing_bonds": [{"atoms": "O1–H22", "length_ang": 1.255, "bond_order": 0.38}, {"atoms": "O10–H22", "length_ang": 1.155, "bond_order": 0.46}]}, {"point": "intermediate 2", "what": "an intermediate with the bond whole, and a new group other than water on the metal", "molecules": "Ti₂H₁₃NO₁₀ + H₂O", "free_energy_at_25_C_kJ_per_mol": {"ωB97M-V": -43.5, "PBE0-D3(BJ)": -29.9, "r²SCAN-D4": -55.4, "LC-ωPBE-D3(BJ)": -36.2, "ωB97M-V in C-PCM": -58.0}, "energy_without_thermal_terms_by_ωB97M-V_kJ_per_mol": -118.7, "centre": "Ti6", "centre's_charge": 1.47, "centre's_neighbours": [{"atoms": "Ti6–N5", "group": "NH₂(Ti), which leaves", "length_ang": 2.199, "bond_order": 0.41, "charge": -0.94, "hydrogen_bonds_accepted": 0}, {"atoms": "Ti6–O7", "group": "OH", "length_ang": 1.973, "bond_order": 0.57, "charge": -0.83, "hydrogen_bonds_accepted": 2, "angle_from_the_leaving_atom": 80}, {"atoms": "Ti6–O8", "group": "OH", "length_ang": 1.861, "bond_order": 0.92, "charge": -0.81, "hydrogen_bonds_accepted": 0, "angle_from_the_leaving_atom": 169}, {"atoms": "Ti6–O9", "group": "OH", "length_ang": 1.843, "bond_order": 0.94, "charge": -0.8, "hydrogen_bonds_accepted": 0, "angle_from_the_leaving_atom": 89}, {"atoms": "Ti6–O10", "group": "OH(O)", "length_ang": 2.126, "bond_order": 0.31, "charge": -0.41, "hydrogen_bonds_accepted": 0, "angle_from_the_leaving_atom": 87}, {"atoms": "Ti6–O11", "group": "O(O)", "length_ang": 1.908, "bond_order": 0.71, "charge": -0.47, "hydrogen_bonds_accepted": 0, "angle_from_the_leaving_atom": 88}]}, {"point": "saddle 3", "what": "Between the two ends of its descents, Ti6–O10 goes from 2.15 to 1.95 Å and H15 moves from O10 to O1.", "unstable_mode_per_cm": "769i", "that_mode_mostly_changes": ["O10–H15", "O1–H15"], "free_energy_at_25_C_kJ_per_mol": {"ωB97M-V": -40.9, "PBE0-D3(BJ)": -33.7, "r²SCAN-D4": -66.6, "LC-ωPBE-D3(BJ)": -33.6, "ωB97M-V in C-PCM": -51.6}, "energy_without_thermal_terms_by_ωB97M-V_kJ_per_mol": -108.2, "centre": "Ti6", "centre's_charge": 1.46, "centre's_neighbours": [{"atoms": "Ti6–N5", "group": "NH₂(Ti), which leaves", "length_ang": 2.225, "bond_order": 0.38, "charge": -0.92, "hydrogen_bonds_accepted": 0}, {"atoms": "Ti6–O7", "group": "OH", "length_ang": 2.002, "bond_order": 0.52, "charge": -0.82, "hydrogen_bonds_accepted": 2, "angle_from_the_leaving_atom": 79}, {"atoms": "Ti6–O8", "group": "OH", "length_ang": 1.865, "bond_order": 0.9, "charge": -0.82, "hydrogen_bonds_accepted": 0, "angle_from_the_leaving_atom": 168}, {"atoms": "Ti6–O9", "group": "OH", "length_ang": 1.858, "bond_order": 0.9, "charge": -0.82, "hydrogen_bonds_accepted": 0, "angle_from_the_leaving_atom": 87}, {"atoms": "Ti6–O10", "group": "O(O)", "length_ang": 2.034, "bond_order": 0.44, "charge": -0.45, "hydrogen_bonds_accepted": 1, "angle_from_the_leaving_atom": 86}, {"atoms": "Ti6–O11", "group": "O(O)", "length_ang": 1.894, "bond_order": 0.75, "charge": -0.48, "hydrogen_bonds_accepted": 1, "angle_from_the_leaving_atom": 89}], "other_changing_bonds": [{"atoms": "O1–H15", "length_ang": 1.188, "bond_order": 0.44}, {"atoms": "O10–H15", "length_ang": 1.227, "bond_order": 0.39}]}, {"point": "intermediate 3", "what": "an intermediate with the bond whole, and a new group other than water on the metal", "molecules": "Ti₂H₁₁NO₉ + 2 H₂O", "free_energy_at_25_C_kJ_per_mol": {"ωB97M-V": -64.9, "PBE0-D3(BJ)": -56.9, "r²SCAN-D4": -82.2, "LC-ωPBE-D3(BJ)": -56.5, "ωB97M-V in C-PCM": -73.0}, "energy_without_thermal_terms_by_ωB97M-V_kJ_per_mol": -146.3, "centre": "Ti6", "centre's_charge": 1.42, "centre's_neighbours": [{"atoms": "Ti6–N5", "group": "NH₂(Ti), which leaves", "length_ang": 2.182, "bond_order": 0.45, "charge": -0.92, "hydrogen_bonds_accepted": 0}, {"atoms": "Ti6–O7", "group": "OH₂", "length_ang": 2.186, "bond_order": 0.3, "charge": -0.71, "hydrogen_bonds_accepted": 0, "angle_from_the_leaving_atom": 153}, {"atoms": "Ti6–O8", "group": "OH₂", "length_ang": 2.202, "bond_order": 0.3, "charge": -0.73, "hydrogen_bonds_accepted": 0, "angle_from_the_leaving_atom": 76}, {"atoms": "Ti6–O9", "group": "OH", "length_ang": 1.853, "bond_order": 0.93, "charge": -0.8, "hydrogen_bonds_accepted": 0, "angle_from_the_leaving_atom": 93}, {"atoms": "Ti6–O10", "group": "O(O)", "length_ang": 1.874, "bond_order": 0.82, "charge": -0.44, "hydrogen_bonds_accepted": 0, "angle_from_the_leaving_atom": 80}, {"atoms": "Ti6–O11", "group": "O(O)", "length_ang": 1.88, "bond_order": 0.82, "charge": -0.45, "hydrogen_bonds_accepted": 0, "angle_from_the_leaving_atom": 126}, {"atoms": "Ti6–O14", "group": "OH₂", "length_ang": 2.173, "bond_order": 0.3, "charge": -0.73, "hydrogen_bonds_accepted": 0, "angle_from_the_leaving_atom": 89}]}, {"point": "saddle 4", "what": "Between the two ends of its descents, Ti6–N5 breaks and H20 moves from O8 to N5.", "unstable_mode_per_cm": "88i", "that_mode_mostly_changes": ["N5–Ti6"], "free_energy_at_25_C_kJ_per_mol": {"ωB97M-V": -33.3, "PBE0-D3(BJ)": -24.7, "r²SCAN-D4": -53.4, "LC-ωPBE-D3(BJ)": -20.9, "ωB97M-V in C-PCM": -50.1}, "energy_without_thermal_terms_by_ωB97M-V_kJ_per_mol": -99.2, "centre": "Ti6", "centre's_charge": 1.46, "centre's_neighbours": [{"atoms": "Ti6–N5", "group": "NH₂(Ti), which leaves", "length_ang": 3.124, "bond_order": 0.07, "charge": -0.92, "hydrogen_bonds_accepted": 0}, {"atoms": "Ti6–O7", "group": "OH", "length_ang": 1.911, "bond_order": 0.72, "charge": -0.83, "hydrogen_bonds_accepted": 1, "angle_from_the_leaving_atom": 69}, {"atoms": "Ti6–O8", "group": "OH₂", "length_ang": 2.194, "bond_order": 0.29, "charge": -0.69, "hydrogen_bonds_accepted": 0, "angle_from_the_leaving_atom": 68}, {"atoms": "Ti6–O9", "group": "OH", "length_ang": 1.899, "bond_order": 0.76, "charge": -0.82, "hydrogen_bonds_accepted": 1, "angle_from_the_leaving_atom": 73}, {"atoms": "Ti6–O10", "group": "O(O)", "length_ang": 1.864, "bond_order": 0.85, "charge": -0.44, "hydrogen_bonds_accepted": 0, "angle_from_the_leaving_atom": 147}, {"atoms": "Ti6–O11", "group": "O(O)", "length_ang": 1.857, "bond_order": 0.86, "charge": -0.43, "hydrogen_bonds_accepted": 0, "angle_from_the_leaving_atom": 167}, {"atoms": "Ti6–O14", "group": "OH₂", "length_ang": 2.123, "bond_order": 0.35, "charge": -0.71, "hydrogen_bonds_accepted": 0, "angle_from_the_leaving_atom": 87}]}, {"point": "the products' complex", "molecules": "TiH₁₀NO₅⁺ + TiH₃O₅⁻ + H₂O", "free_energy_at_25_C_kJ_per_mol": {"ωB97M-V": -118.2, "PBE0-D3(BJ)": -112.7, "r²SCAN-D4": -141.7, "LC-ωPBE-D3(BJ)": -109.6, "ωB97M-V in C-PCM": -133.6}, "energy_without_thermal_terms_by_ωB97M-V_kJ_per_mol": -186.2, "centre": "Ti6", "centre's_charge": 1.48, "centre's_neighbours": [{"atoms": "Ti6–N5", "group": "NH₃(Ti), which leaves", "length_ang": 5.94, "bond_order": 0, "charge": -0.79, "hydrogen_bonds_accepted": 0}, {"atoms": "Ti6–O7", "group": "OH", "length_ang": 1.904, "bond_order": 0.71, "charge": -0.85, "hydrogen_bonds_accepted": 1}, {"atoms": "Ti6–O8", "group": "OH", "length_ang": 1.83, "bond_order": 0.97, "charge": -0.83, "hydrogen_bonds_accepted": 0}, {"atoms": "Ti6–O9", "group": "OH", "length_ang": 1.835, "bond_order": 0.95, "charge": -0.81, "hydrogen_bonds_accepted": 0}, {"atoms": "Ti6–O10", "group": "O(O)", "length_ang": 1.933, "bond_order": 0.6, "charge": -0.49, "hydrogen_bonds_accepted": 1}, {"atoms": "Ti6–O11", "group": "O(O)", "length_ang": 1.915, "bond_order": 0.66, "charge": -0.48, "hydrogen_bonds_accepted": 1}], "imaginary_modes_counted_as_real_per_cm": ["51i"]}], "barrier": {"at_25_C_kJ_per_mol": {"ωB97M-V": 31.6, "PBE0-D3(BJ)": 32.2, "r²SCAN-D4": 28.8, "LC-ωPBE-D3(BJ)": 35.6, "ωB97M-V in C-PCM": 23.0}, "range_over_the_methods_kJ_per_mol": 12.6, "that_range_as_percent_of_ωB97M-V's_barrier": 40, "by_ωB97M-V_it_runs": "from intermediate 3 to saddle 4", "its_parts_by_ωB97M-V_kJ_per_mol": {"energy_in_a_vacuum": 36.9, "the_continuum": 10.2, "zero_point_energy": -13.6, "thermal_enthalpy": 1.2, "minus_T_times_entropy": -3.0}, "the_same_rise_by_the_structures'_B3LYP-D4_kJ_per_mol": 33.9, "the_same_rise_in_repeats_kJ_per_mol": {"ωB97M-V/def2-QZVPPD": 31.4, "ωB97M-V by Psi4": 30.5}}, "rates": [{"celsius": 25, "barrier_by_ωB97M-V_kJ_per_mol": 31.6, "log10_of_the_rate_per_second_with_1_mol_per_L_of_etchant": {"ωB97M-V": 7.2, "PBE0-D3(BJ)": 7.2, "r²SCAN-D4": 7.8, "LC-ωPBE-D3(BJ)": 6.6, "ωB97M-V in C-PCM": 8.8}}, {"celsius": 80, "barrier_by_ωB97M-V_kJ_per_mol": 31.3, "log10_of_the_rate_per_second_with_1_mol_per_L_of_etchant": {"ωB97M-V": 8.2, "PBE0-D3(BJ)": 8.1, "r²SCAN-D4": 8.7, "LC-ωPBE-D3(BJ)": 7.6, "ωB97M-V in C-PCM": 9.5}}], "net_reaction": {"about": "That bond's reaction with the neutral reagent, between separate molecules in the continuum with no explicit water, each at 1 mol/L but for water, which is pure. The form of [OH][Ti]([OH])([OH])[NH][Ti]([OH])([OH])[OH] that is used has NH₂(Ti)(Ti) and O(Ti) in place of the named form's NH(Ti)(Ti) and OH(Ti), since none was found that is clearly lower by ωB97M-V. The form of [NH2][Ti]([OH])([OH])[OH] that is used has NH₃(Ti) and O(Ti) in place of the named form's NH₂(Ti) and OH(Ti), since none was found that is clearly lower by ωB97M-V. Against eight measured equilibria, ωB97M-V's net reactions are 28 kJ/mol (109%) too favourable for the four in which HF replaces a borate's OH, and 6 (47%) off on average for the rest.", "smiles": "OO + [OH][Ti]([OH])([OH])[NH][Ti]([OH])([OH])[OH] >> O[O][Ti]([OH])([OH])[OH] + [NH2][Ti]([OH])([OH])[OH]", "free_energy_at_25_C_kJ_per_mol": {"ωB97M-V": -76.8, "PBE0-D3(BJ)": -71.7, "r²SCAN-D4": -86.7, "LC-ωPBE-D3(BJ)": -71.2, "CCSD(T)": -76.2, "ωB97M-V in C-PCM": -84.4}, "energy_without_thermal_terms_by_ωB97M-V_kJ_per_mol": -67.2}, "starts_in_the_search": 11317, "series": ["M(OH)₃–NHM(OH)₃, in which what changes is the element M", "Ti(OH)₂–NHTi(OH)₃, with OH or OOH on the centre, in which what changes is the number of OOH groups on the centre", "Ti(OH)₃–NHTi(OH)₃ with each etchant"], "structures_ang": {"the separate cluster": ["O -1.784 1.946 2.010", "Ti -0.697 1.406 0.672", "O -1.638 1.159 -0.832", "O 0.791 2.394 0.496", "N 0.000 -0.473 1.007", "Ti 0.756 -1.476 -0.692", "O 0.204 -3.247 -0.620", "O 2.405 -1.331 -0.642", "O 0.018 -0.562 -2.168", "H -1.512 2.512 2.752", "H -1.165 0.615 -1.519", "H 1.281 2.616 -0.314", "H 0.718 -0.446 1.741", "H 0.811 -3.989 -0.480", "H -0.771 -1.042 1.382", "H 0.583 -0.082 -2.792"], "the reactants' complex": ["O 1.144 1.410 -1.412", "Ti 0.838 -0.452 -1.636", "O -0.346 -2.256 -1.449", "O 2.154 -1.036 -2.432", "N 1.295 -0.903 0.385", "Ti -0.112 -0.633 1.963", "O 1.197 1.075 2.430", "O 0.291 -1.542 3.286", "O -1.457 0.699 2.366", "O 0.244 2.824 0.591", "O -1.182 2.590 0.582", "O -1.536 0.307 -1.039", "O -0.355 -0.154 -3.449", "O -1.306 -1.741 0.891", "H 1.963 1.798 -1.756", "H 0.160 -3.080 -1.508", "H -1.309 1.921 1.334", "H 2.169 -0.413 0.595", "H 2.161 0.974 2.394", "H -1.496 1.042 3.271", "H -1.829 -0.333 -0.359", "H 0.570 2.297 -0.212", "H 1.545 -1.898 0.403", "H 0.965 1.828 1.826", "H -1.478 1.168 -0.571", "H -1.286 -0.026 -3.194", "H -0.343 -0.859 -4.116", "H -0.778 -2.237 -0.531", "H -1.882 -2.370 1.347"], "saddle 1": ["O -2.074 -0.379 -0.200", "Ti -1.068 -1.270 -1.208", "O -1.859 -2.879 -1.807", "O -1.208 -0.325 -2.873", "N 0.935 -0.533 -0.982", "Ti 1.521 0.562 0.709", "O 0.557 2.147 -0.255", "O 3.144 0.720 0.519", "O 1.239 -0.934 1.867", "O -1.107 0.767 1.920", "O -1.131 -0.285 2.904", "O 1.327 2.008 2.310", "O -0.205 -2.571 0.340", "O -0.457 2.192 -2.625", "H -1.535 0.340 1.107", "H -2.474 -3.377 -1.249", "H -0.244 -0.701 2.740", "H 1.155 0.018 -1.815", "H 0.760 3.056 0.012", "H -0.769 -0.720 -3.643", "H 1.991 -1.358 2.307", "H -1.247 2.753 -2.660", "H 1.576 -1.334 -1.021", "H 1.913 1.885 3.074", "H 0.412 1.963 2.645", "H 0.328 -2.072 1.018", "H -0.852 -3.105 0.826", "H 0.156 2.176 -1.191", "H -0.785 1.254 -2.770"], "intermediate 1": ["O -3.323 -0.012 1.758", "Ti -1.719 -0.174 1.379", "O -1.088 1.906 1.153", "O -0.670 -0.103 3.001", "N -1.666 0.129 -0.765", "Ti 0.111 0.216 -1.807", "O 0.683 1.723 -0.794", "O -0.551 1.009 -3.309", "O 0.116 -1.531 -2.372", "O 1.062 -2.181 0.164", "O 1.153 -0.769 -0.068", "O 2.212 0.294 -2.618", "O -1.361 -2.039 1.068", "O 1.814 0.222 2.211", "H 0.500 -2.226 -1.807", "H -0.696 2.269 1.962", "H -1.019 0.333 3.791", "H -2.189 0.987 -0.966", "H 1.545 1.786 -0.356", "H -0.686 1.967 -3.394", "H 1.459 -0.370 0.822", "H 2.662 -0.565 -2.672", "H 0.916 0.122 2.650", "H 2.415 -0.359 2.702", "H 2.833 0.889 -2.166", "H 0.112 -2.259 0.519", "H -2.023 -2.604 0.644", "H -2.222 -0.627 -1.175", "H -0.380 1.967 0.444"], "saddle 2": ["O 0.164 1.683 -1.309", "Ti 0.577 1.873 0.657", "O -1.388 2.718 0.614", "O 1.612 3.139 0.904", "N 1.788 0.207 0.222", "Ti 1.076 -1.820 -0.096", "O 2.457 -2.140 -1.269", "O -2.989 0.814 -0.255", "O 1.844 -2.496 1.444", "O -0.044 -0.690 -1.642", "O -1.444 -0.997 -1.748", "O 0.103 1.093 2.341", "O -0.091 -3.163 -0.616", "O -0.533 -1.198 1.266", "H -0.541 2.217 -1.703", "H -1.718 3.034 1.470", "H -1.587 -1.024 -2.711", "H 2.358 0.453 -0.593", "H 3.328 -1.717 -1.212", "H -3.755 1.093 -0.778", "H 2.791 -2.702 1.464", "H 0.001 0.460 -1.539", "H 2.461 0.102 0.987", "H 0.695 1.154 3.105", "H -2.058 2.043 0.281", "H -2.472 0.218 -0.842", "H -0.892 -2.916 -1.110", "H -1.402 -1.062 0.859", "H -0.342 -0.376 1.810"], "intermediate 2": ["O -1.009 -2.007 -1.253", "Ti 0.573 -0.930 -1.446", "O 1.744 -2.017 -1.844", "O -1.069 0.893 -1.330", "N 0.786 -0.726 0.631", "Ti -0.730 -0.339 2.176", "O -0.742 1.399 1.241", "O -2.064 0.287 3.312", "O 0.571 -0.562 3.461", "O -2.106 -1.368 0.925", "O -1.348 -2.125 1.916", "O 1.376 2.652 0.206", "O 1.797 0.843 -1.653", "O 0.079 -0.460 -3.572", "H -1.695 -1.662 0.017", "H -0.936 -2.966 -1.369", "H -0.796 1.677 -1.830", "H 1.501 -0.009 0.791", "H -1.358 2.047 1.613", "H -1.028 1.166 -0.369", "H 1.410 -1.032 3.341", "H 0.613 2.216 0.680", "H 0.193 -1.205 -4.184", "H -0.815 -0.118 -3.735", "H 2.092 2.705 0.856", "H 1.693 1.568 -0.959", "H 2.747 0.671 -1.738", "H 1.224 -1.598 0.944", "H -2.703 1.000 3.174"], "saddle 3": ["O -1.101 -2.045 -1.054", "Ti 0.201 -0.953 -1.385", "O 1.543 -2.090 -1.942", "O -1.015 0.772 -1.276", "N 0.594 -0.756 0.631", "Ti -0.947 -0.392 2.193", "O -1.009 1.332 1.179", "O -2.220 0.291 3.373", "O 0.411 -0.573 3.448", "O -2.202 -1.473 1.013", "O -1.478 -2.205 2.052", "O 1.261 2.562 0.313", "O 1.716 0.747 -1.626", "O -0.196 -0.569 -3.509", "H -1.693 -1.810 -0.052", "H 2.372 -1.776 -2.336", "H -0.728 1.551 -1.777", "H 1.336 -0.068 0.782", "H -1.669 1.976 1.476", "H -1.097 1.072 -0.289", "H 1.177 -1.159 3.358", "H 0.459 2.156 0.733", "H -0.621 0.255 -3.796", "H 0.548 -0.716 -4.115", "H 1.932 2.585 1.011", "H 1.629 1.456 -0.930", "H 2.645 0.468 -1.607", "H 0.996 -1.653 0.922", "H -2.842 1.015 3.211"], "intermediate 3": ["O 4.292 0.234 0.180", "Ti 2.503 -0.214 0.238", "O 2.044 -1.534 1.496", "O 1.848 -0.623 -1.265", "N 1.369 1.397 0.777", "Ti -0.795 1.198 0.981", "O -2.778 0.623 0.264", "O -0.444 0.900 -1.172", "O -1.087 2.980 0.566", "O -0.315 1.273 2.792", "O -1.741 1.140 2.605", "O -2.418 -0.801 -1.996", "O -0.284 -2.330 -1.322", "O -0.563 -0.961 1.049", "H 4.832 0.269 -0.624", "H 2.491 -1.560 2.356", "H -3.319 0.195 0.945", "H 1.726 1.784 1.656", "H -2.823 0.041 -0.536", "H 0.384 0.384 -1.345", "H -0.810 3.343 -0.288", "H -2.886 -0.919 -2.836", "H -0.629 -1.472 0.206", "H 0.295 -1.264 1.437", "H -1.764 -1.534 -1.912", "H -0.058 -3.270 -1.263", "H 0.573 -1.836 -1.404", "H 1.506 2.134 0.077", "H -1.148 0.422 -1.664"], "saddle 4": ["O 1.666 1.799 -0.178", "Ti 0.653 1.508 1.425", "O 1.881 0.465 2.239", "O -0.867 2.572 0.176", "N -0.701 0.134 1.324", "Ti -0.832 -1.004 -1.583", "O -1.693 0.699 -1.483", "O -2.428 -1.825 -0.321", "O 0.281 -2.179 -0.589", "O -1.793 -2.021 -2.814", "O -0.615 -1.405 -3.383", "O 0.400 2.890 2.629", "O 2.595 -1.618 0.694", "O 0.958 0.073 -1.962", "H 2.624 1.693 -0.078", "H 1.248 0.752 -1.264", "H -1.631 2.908 0.669", "H -1.682 0.414 1.305", "H -1.235 1.912 -0.491", "H -2.452 -1.505 0.596", "H -0.167 -2.863 -0.068", "H -1.895 1.090 -2.349", "H 1.734 -0.476 -2.154", "H 1.021 3.018 3.364", "H 2.222 -0.344 1.763", "H 1.749 -1.840 0.218", "H 2.876 -2.445 1.114", "H -0.593 -0.718 1.874", "H -3.323 -1.687 -0.672"], "the products' complex": ["O -0.146 0.039 3.431", "Ti 0.558 -0.093 1.742", "O -0.644 -1.224 0.932", "O 1.972 -1.209 2.055", "N 1.838 1.666 2.247", "Ti -1.485 0.112 -2.425", "O 0.035 1.248 -2.274", "O -0.712 -1.508 -2.781", "O -2.494 0.454 -3.919", "O -2.291 0.989 -0.903", "O -2.492 -0.467 -0.903", "O -0.616 1.553 0.993", "O 1.488 0.294 -0.234", "O 0.490 -2.999 -0.804", "H -1.094 -0.061 3.609", "H -1.385 -0.976 0.319", "H 2.724 -1.385 1.470", "H 1.293 2.500 2.478", "H 1.864 -0.516 -0.613", "H -0.301 -2.118 -2.120", "H -2.946 1.304 -4.045", "H 0.932 0.691 -0.966", "H 0.123 -3.882 -0.653", "H 2.455 1.917 1.471", "H -1.295 1.349 0.269", "H 0.114 -2.434 -0.083", "H 0.653 1.221 -3.022", "H 2.435 1.467 3.054", "H -1.073 2.071 1.673"]}, "run_times": ["search by a learned potential (OrbMol-v2) plus a model of solvation (29 atoms): 802 s on 32 vCPUs (AMD EPYC).", "convergence of saddles, with the descents to their ends, by B3LYP-D4 in C-PCM water, in PySCF, 12 runs (29 atoms): 444 to 4,617 s each on 16 vCPUs (AMD EPYC, Intel Xeon).", "relaxation of the lowest candidates by B3LYP-D4 in C-PCM water, in PySCF, 11 runs (29 atoms): 279 to 898 s each on 16 vCPUs (AMD EPYC, Intel Xeon).", "search by a learned potential (OrbMol-v2) plus a model of solvation, 9 runs (10 to 29 atoms): 38 to 1,835 s each on 16 vCPUs (AMD EPYC, Intel Xeon).", "vibrations by B3LYP-D4 in C-PCM water, in PySCF, 11 runs (29 atoms): 1,079 to 1,562 s each on 32 vCPUs (AMD EPYC, Intel Xeon).", "def2-TZVPD single points in PySCF, in four functionals in SMD water, and in ωB97M-V also in C-PCM and a vacuum, 20 runs (29 atoms): 1,055 to 1,591 s each on 8 vCPUs (AMD EPYC, Intel Xeon).", "relaxation of the lowest candidates by B3LYP-D4 in C-PCM water, in PySCF, 2 runs (16 atoms): 279 to 288 s each on 8 vCPUs (AMD EPYC).", "vibrations by B3LYP-D4 in C-PCM water, in PySCF, 2 runs (16 atoms): 328 to 346 s each on 16 vCPUs (AMD EPYC).", "def2-TZVPD single points in PySCF, in four functionals in SMD water, and in ωB97M-V also in C-PCM and a vacuum, 6 runs (4 to 16 atoms): 22 to 604 s each on 4 vCPUs (AMD EPYC, Intel Xeon).", "relaxation of the lowest candidates by B3LYP-D4 in C-PCM water, in PySCF, 4 runs (4 to 13 atoms): 19 to 130 s each on 4 vCPUs (AMD EPYC).", "vibrations by B3LYP-D4 in C-PCM water, in PySCF, 4 runs (4 to 13 atoms): 13 to 189 s each on 4 vCPUs (AMD EPYC, Intel Xeon).", "search by a learned potential (OrbMol-v2) plus a model of solvation, 3 runs (4 to 10 atoms): 60 to 238 s each on 4 vCPUs (AMD EPYC).", "ωB97M-V/def2-QZVPPD single point in SMD water, in PySCF, 9 runs (29 atoms): 245 to 803 s each on 32 vCPUs (AMD EPYC, Intel Xeon).", "ωB97M-V/def2-QZVPPD single point in SMD water, in PySCF (16 atoms): 383 s on 8 vCPUs (Intel Xeon).", "ωB97M-V/def2-QZVPPD single point in SMD water, in PySCF (13 atoms): 65 s on 4 vCPUs (AMD EPYC)."]}